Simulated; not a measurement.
{"series": "Wet etching of Ge(SiH₃)(OH)₂–H, with 3 further water molecules", "what_changes": "the etchant", "about": "These values are gathered from the members' own records, and the series may have further members that aren't given here. A pair of members is compared in the methods that have both. The methods disagree on it if two put it in opposite orders, each by more than any stated margin, and it's otherwise too close to tell if one is within that margin. Signs are counted likewise. A percentage is null where the mean size is within the margin. Agreement between methods doesn't show that they're right.", "quantities": [{"quantity": "the free-energy barrier at 25 °C, in kJ/mol, as the largest rise from the separate reactants, their complex or an intermediate", "methods_and_checks": ["Each cluster is a free molecule, whose name gives the bond that breaks after a dash, or as atoms 1 and 2 of its SMILES, and one step's rate isn't a film's etch rate. The functionals' values are def2-TZVPD single points by PySCF 2.15.1, in SMD water unless another continuum is named, on B3LYP-D4's structures, which a learned potential proposed, and with B3LYP-D4's vibrations. Any CCSD(T) is Psi4 1.11's DLPNO, with MP2's correction to the basis limit and ωB97M-V's solvation. The separate reactants are the cluster alone, and the etchant with its waters, each at 1 mol/L but for water, which is pure. Every method's barrier is along the path whose top is the lowest found by ωB97M-V, though it may start from a minimum beside that path, and every method's highest free energy is on that same path, which needn't be the lowest by the other methods. These calculations missed their check against measurements. ωB97M-V's barriers are 13 kJ/mol (17%) off on average for molecules in water, and order 49 of 53 clearly different pairs rightly, but its differences are about as far off as the measured ones are large. Against films' etch rates it's 27 kJ/mol (30%) off for Si, Ge and their compounds, and 44 (54%) too low for metals' oxides. It orders only 24 of 35 clear pairs of films rightly, and wrongly makes nitride faster than silica in dilute HF, and Ge slower than Si in H₂O₂.", {"for": ["OH⁻"], "about": "Water's own path also runs in such a bath, so a barrier above water's doesn't mean that this etchant slows the step."}, {"for": ["H₂O₂, as an oxidant", "HO₂⁻, as an oxidant"], "about": "In our oxidations by peroxides, ωB97M-V is on average 14 kJ/mol (about 12% of the barrier) above CCSD(T) at 100 highest saddles whose O–O is over 1.7 Å, by up to 49, but on average level with it at 292 shorter ones. So a barrier with a long O–O is probably too high, and its choice between two mechanisms with unlike O–O lengths is unreliable."}, {"for": ["H₂O₂, as an oxidant", "HO₂⁻, as an oxidant"], "about": "The products' complex is the lowest oxidised form that was found, which may lie further steps beyond the last saddle."}], "members": [{"member": "water", "note": "Associative.", "ωB97M-V": 141.9, "PBE0-D3(BJ)": 127.4, "r²SCAN-D4": 110.6, "LC-ωPBE-D3(BJ)": 145.3, "ωB97M-V in C-PCM": 141.1}, {"member": "OH⁻", "note": "Associative.", "ωB97M-V": 86.9, "PBE0-D3(BJ)": 83.7, "r²SCAN-D4": 75.3, "LC-ωPBE-D3(BJ)": 96.1, "CCSD(T)": 98.3, "ωB97M-V in C-PCM": 77.7}, {"member": "HF", "note": "Direct. Its record lists a doubt.", "ωB97M-V": 115.5, "PBE0-D3(BJ)": 106.0, "r²SCAN-D4": 88.5, "LC-ωPBE-D3(BJ)": 121.1, "CCSD(T)": 132.7, "ωB97M-V in C-PCM": 110.6}, {"member": "F⁻", "note": "Associative.", "ωB97M-V": 132.9, "PBE0-D3(BJ)": 125.1, "r²SCAN-D4": 112.5, "LC-ωPBE-D3(BJ)": 143.9, "CCSD(T)": 144.2, "ωB97M-V in C-PCM": 123.7}, {"member": "HF₂⁻", "note": "Associative.", "ωB97M-V": 117.6, "PBE0-D3(BJ)": 111.4, "r²SCAN-D4": 92.6, "LC-ωPBE-D3(BJ)": 127.8, "ωB97M-V in C-PCM": 109.1}, {"member": "H₂O₂, as an oxidant", "note": "Oxidation in several steps.", "ωB97M-V": 148.6, "PBE0-D3(BJ)": 133.5, "LC-ωPBE-D3(BJ)": 170.2, "ωB97M-V in C-PCM": 147.3}, {"member": "HO₂⁻, as an oxidant", "note": "Oxidation in one step.", "ωB97M-V": 114.2, "PBE0-D3(BJ)": 99.3, "r²SCAN-D4": 63.9, "LC-ωPBE-D3(BJ)": 142.0, "ωB97M-V in C-PCM": 105.3}]}, {"quantity": "the path's highest free energy above the separate reactants at 25 °C, in kJ/mol", "methods_and_checks": ["Each cluster is a free molecule, whose name gives the bond that breaks after a dash, or as atoms 1 and 2 of its SMILES, and one step's rate isn't a film's etch rate. The functionals' values are def2-TZVPD single points by PySCF 2.15.1, in SMD water unless another continuum is named, on B3LYP-D4's structures, which a learned potential proposed, and with B3LYP-D4's vibrations. Any CCSD(T) is Psi4 1.11's DLPNO, with MP2's correction to the basis limit and ωB97M-V's solvation. The separate reactants are the cluster alone, and the etchant with its waters, each at 1 mol/L but for water, which is pure. Every method's barrier is along the path whose top is the lowest found by ωB97M-V, though it may start from a minimum beside that path, and every method's highest free energy is on that same path, which needn't be the lowest by the other methods. These calculations missed their check against measurements. ωB97M-V's barriers are 13 kJ/mol (17%) off on average for molecules in water, and order 49 of 53 clearly different pairs rightly, but its differences are about as far off as the measured ones are large. Against films' etch rates it's 27 kJ/mol (30%) off for Si, Ge and their compounds, and 44 (54%) too low for metals' oxides. It orders only 24 of 35 clear pairs of films rightly, and wrongly makes nitride faster than silica in dilute HF, and Ge slower than Si in H₂O₂.", {"for": ["OH⁻"], "about": "Water's own path also runs in such a bath, so a barrier above water's doesn't mean that this etchant slows the step."}, {"for": ["H₂O₂, as an oxidant", "HO₂⁻, as an oxidant"], "about": "In our oxidations by peroxides, ωB97M-V is on average 14 kJ/mol (about 12% of the barrier) above CCSD(T) at 100 highest saddles whose O–O is over 1.7 Å, by up to 49, but on average level with it at 292 shorter ones. So a barrier with a long O–O is probably too high, and its choice between two mechanisms with unlike O–O lengths is unreliable."}, {"for": ["H₂O₂, as an oxidant", "HO₂⁻, as an oxidant"], "about": "The products' complex is the lowest oxidised form that was found, which may lie further steps beyond the last saddle."}], "members": [{"member": "water", "ωB97M-V": 141.9, "PBE0-D3(BJ)": 127.4, "r²SCAN-D4": 110.6, "LC-ωPBE-D3(BJ)": 145.3, "ωB97M-V in C-PCM": 141.1}, {"member": "OH⁻", "ωB97M-V": 86.9, "PBE0-D3(BJ)": 83.7, "r²SCAN-D4": 75.3, "LC-ωPBE-D3(BJ)": 96.1, "CCSD(T)": 98.3, "ωB97M-V in C-PCM": 77.7}, {"member": "HF", "ωB97M-V": 115.5, "PBE0-D3(BJ)": 106.0, "r²SCAN-D4": 88.5, "LC-ωPBE-D3(BJ)": 121.1, "CCSD(T)": 132.7, "ωB97M-V in C-PCM": 110.6}, {"member": "F⁻", "ωB97M-V": 132.9, "PBE0-D3(BJ)": 125.1, "r²SCAN-D4": 112.5, "LC-ωPBE-D3(BJ)": 143.9, "CCSD(T)": 144.2, "ωB97M-V in C-PCM": 123.7}, {"member": "HF₂⁻", "ωB97M-V": 117.6, "PBE0-D3(BJ)": 111.4, "r²SCAN-D4": 92.6, "LC-ωPBE-D3(BJ)": 127.8, "ωB97M-V in C-PCM": 109.1}, {"member": "H₂O₂, as an oxidant", "ωB97M-V": 148.6, "PBE0-D3(BJ)": 133.5, "LC-ωPBE-D3(BJ)": 170.2, "ωB97M-V in C-PCM": 147.3}, {"member": "HO₂⁻, as an oxidant", "ωB97M-V": 114.2, "PBE0-D3(BJ)": 99.3, "r²SCAN-D4": 63.9, "LC-ωPBE-D3(BJ)": 142.0, "ωB97M-V in C-PCM": 105.3}]}, {"quantity": "the free energy of the whole reaction with the neutral reagent, between separate molecules with no explicit water at 25 °C, in kJ/mol", "methods_and_checks": ["Each cluster is a free molecule, whose name gives the bond that breaks after a dash, or as atoms 1 and 2 of its SMILES, and one step's rate isn't a film's etch rate. The functionals' values are def2-TZVPD single points by PySCF 2.15.1, in SMD water unless another continuum is named, on B3LYP-D4's structures, which a learned potential proposed, and with B3LYP-D4's vibrations. Any CCSD(T) is Psi4 1.11's DLPNO, with MP2's correction to the basis limit and ωB97M-V's solvation. The separate reactants are the cluster alone, and the etchant with its waters, each at 1 mol/L but for water, which is pure.", "Against eight measured equilibria, ωB97M-V's net reactions are 28 kJ/mol (109%) too favourable for the four in which HF replaces a borate's OH, and 6 (47%) off on average for the rest.", {"for": ["HF"], "about": "Against the NBS tables (Wagman et al., J. Phys. Chem. Ref. Data 11, Suppl. 2, 1982), ωB97M-V in SMD hydrates a lone HF 14 kJ/mol (43%) too weakly, and a water 4 kJ/mol (16%) too strongly, which by itself makes the side with HF too high."}], "members": [{"member": "water", "ωB97M-V": -24.1, "PBE0-D3(BJ)": -19.6, "r²SCAN-D4": -32.7, "LC-ωPBE-D3(BJ)": -20.0, "CCSD(T)": -22.8, "ωB97M-V in C-PCM": -29.4}, {"member": "HF", "ωB97M-V": -56.1, "PBE0-D3(BJ)": -49.0, "r²SCAN-D4": -65.3, "LC-ωPBE-D3(BJ)": -51.3, "CCSD(T)": -50.6, "ωB97M-V in C-PCM": -59.8}, {"member": "H₂O₂, as an oxidant", "ωB97M-V": -381.6, "PBE0-D3(BJ)": -377.8, "r²SCAN-D4": -381.9, "LC-ωPBE-D3(BJ)": -382.1, "CCSD(T)": -393.2, "ωB97M-V in C-PCM": -377.0}], "agreement": {"margin": 4.0, "all methods": {"on_each_member's_sign": {"agree": 3, "disagree": 0}, "on_each_pair's_order": {"agree": 3, "disagree": 0}}, "PBE0-D3(BJ) against ωB97M-V": {"on_each_member's_sign": {"agree": 3, "disagree": 0}, "on_each_pair's_order": {"agree": 3, "disagree": 0}, "mean_difference": 5.13, "mean_absolute_difference_as_percent_of_the_mean_size": 3.3, "mean_absolute_difference_in_changes_between_members_as_percent_of_their_mean_size": 0.9}, "r²SCAN-D4 against ωB97M-V": {"on_each_member's_sign": {"agree": 3, "disagree": 0}, "on_each_pair's_order": {"agree": 3, "disagree": 0}, "mean_difference": -6.03, "mean_absolute_difference_as_percent_of_the_mean_size": 3.9, "mean_absolute_difference_in_changes_between_members_as_percent_of_their_mean_size": 2.5}, "LC-ωPBE-D3(BJ) against ωB97M-V": {"on_each_member's_sign": {"agree": 3, "disagree": 0}, "on_each_pair's_order": {"agree": 3, "disagree": 0}, "mean_difference": 2.8, "mean_absolute_difference_as_percent_of_the_mean_size": 2.0, "mean_absolute_difference_in_changes_between_members_as_percent_of_their_mean_size": 1.5}, "CCSD(T) against ωB97M-V": {"on_each_member's_sign": {"agree": 3, "disagree": 0}, "on_each_pair's_order": {"agree": 3, "disagree": 0}, "mean_difference": -1.6, "mean_absolute_difference_as_percent_of_the_mean_size": 4.0, "mean_absolute_difference_in_changes_between_members_as_percent_of_their_mean_size": 4.8}, "ωB97M-V in C-PCM against ωB97M-V": {"on_each_member's_sign": {"agree": 3, "disagree": 0}, "on_each_pair's_order": {"agree": 3, "disagree": 0}, "mean_difference": -1.47, "mean_absolute_difference_as_percent_of_the_mean_size": 2.9, "mean_absolute_difference_in_changes_between_members_as_percent_of_their_mean_size": 2.8}}}]}